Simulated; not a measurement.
{"formula": "YRu2Ge3", "space_group": "Cmcm", "property": "optical response and colour of a metal", "method": {"name": "r²SCAN", "program": "dft", "known_error": "In our tests on 21 metals, its reflectance near 633 nm missed the measured one by 4 percentage points in the median, but by 19 to 28 in copper, TiN and AuAl₂, and in an earlier test by 38 in VN."}, "notes": ["The spectrum is that of independent particles, without local fields or spin–orbit coupling. The free electrons' damping isn't calculated, but taken as 0.1 eV. The transitions between bands are smeared by 0.1 eV, and their lifetimes, which would smooth peaks and dips, are left out.", "A reflectance is a flat surface's at normal incidence, and the colour is that of its mirror reflection in daylight. They and ε are means over polarisations. The film is free-standing and has that mean ε, and the sunlight is AM1.5G. The sphere is far smaller than the wavelength, and a value for a range is a mean over photon energy.", "The lowest plasmon is taken as the first energy at which ε₁ rises through zero with an ε₂ under 2, or under 5 if that zero is sharp. The strongest peak of energy loss can lie far higher. Over 8 eV ε₁ often grazes zero, so the plasmon can be many eV wide, and another zero could have counted. Its energy hasn't been tested against measurement."], "structure": {"cell": {"a": 4.208, "b": 12.003, "c": 8.396}, "sites": [["Y", "4c", 0, 0.1927, 0.25], ["Ru", "4a", 0, 0, 0], ["Ru", "4c", 0, 0.4726, 0.25], ["Ge", "4c", 0, 0.8732, 0.25], ["Ge", "8f", 0, 0.3833, 0.5252]], "relaxed_in": "r²SCAN", "starting_structure": "a calculated one from the Alexandria database"}, "values": {"unscreened_plasma_energy_of_free_electrons_eV": 3.21, "least_unscreened_plasma_energy_over_polarisations_eV": 2.53, "polarisation_of_plasmon_and_onset": "along a", "lowest_plasmon_eV": 18.64, "interband_onset_eV": null, "reflectance_percent": {"450 nm": 45, "550 nm": 45, "633 nm": 46, "650 nm": 47}, "permittivity_at_633_nm": {"ε1": 5.7, "ε2": 16}, "interband_ε2": {"0.5 eV": 52, "0.75 eV": 31, "1 eV": 19, "1.25 eV": 20, "1.5 eV": 20, "2 eV": 15, "3 eV": 15, "5 eV": 11}, "colour_CIELAB": {"L*": 73, "a*": -1, "b*": 0, "C*": 1}, "sunlight_absorbed_by_an_opaque_piece_percent": 50, "daylight_through_a_10_nm_film_percent": 27, "width_of_hyperbolic_range_eV": 0.0, "absorption_of_a_small_sphere_in_water_um2_per_um3": {"400 to 700 nm": 13, "700 to 1350 nm": 5.9}, "mean_interband_ε2_from_800_to_2500_nm": 26}, "ground_state": {"method": "r²SCAN", "program": "dft", "energy_above_hull_meV_per_atom": 103, "magnetic_order": "none"}, "notes_on_the_results": {"notes": ["The free electrons' plasma energy is 3.21 eV (3.9 along a, 2.5 along b and 3.1 along c). The plasmon is given for light polarised along a, where the crystal conducts best. That polarisation's ε₁ first rises through zero at 1.09 eV, but with an ε₂ of 16 that is too damped to count as a plasmon. The lowest zero that is sharp, or has little loss, is the plasmon at 18.64 eV.", "For light polarised along a, the ε₂ of the transitions between bands is already over 1 at 0.3 eV, the lowest energy that is looked at, so no onset is given. A clear window, in which it stays under 1 just above the plasmon, is looked for only where the plasmon lies under 5 eV.", "At 633 nm, depending on the polarisation, it reflects 48% along a, 48% along b and 42% along c, a contrast of 7 points by the unrounded values.", "The absorption of a small sphere of it in water has no strong, clear peak between 0.5 and 5 eV, but rises to 46 μm² per μm³ by 5 eV. The sphere's plasmon needs ε₁ near −3.5 and a small ε₂.", "From 3.34 eV to 4.19 eV, ε₁ is negative for one polarisation and positive for another, and that is the widest of several such stretches. But to count as hyperbolic it has to be larger in size than ε₂ in both, and no such range is 0.05 eV wide. Within that stretch it comes nearest at 3.64 eV, where ε is 0.71 + 14i along a, 5.3 + 10i along b and −3.5 + 15i along c."]}, "run_times": {"this_property": ["r²SCAN single point with independent-particle optics (12 atoms, 288 k-points, 144-point k-mesh for the optics, 180 bands, k·p interpolation between the k-points): 2.8 min on 4 vCPUs (Intel Xeon)."]}}